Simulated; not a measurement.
{"formula": "Ba3NbF10", "space_group": "Cmcm", "property": "dielectric response", "method": {"name": "r²SCAN finite displacements for the vibrations and the Born charges, by forces and Berry phases, and HSE06 perturbation theory for the electronic permittivity, at 0 K, in its magnetic order", "program": "dft", "known_error": "In our tests of this method on magnetic insulators in which HSE06 gave a value, most of them with a U, the electronic permittivity was typically 5% from the measured one (12 crystals, whose mean errors reached 10%), and the static one typically 7% (15, many measured at room temperature, whose mean errors reached 21%), but no tested crystal had a moment on a 4d or 5d metal."}, "notes": ["Perturbation theory here doesn't take r²SCAN with spin, so the electronic permittivity is HSE06's, on the same structure.", "The indices and the reflectance, at normal incidence, hold well below the gap and above the vibrations, and the polarisability is by Clausius and Mossotti's relation. A single permittivity is a mean over directions, and the single index and the reflectance follow from the mean electronic permittivity. The principal indices are listed lowest first, and the birefringence is their spread.", "Tensors have x along a and y in the plane of a and b, and a Born tensor is that of the atom at its site's listed position, with a row for each direction of the field. An element's sites are numbered in the structure's order.", "The listed frequencies are harmonic, at Γ and transverse, with each degenerate set given once. Stability away from Γ wasn't calculated.", "The remaining notes are on the crystal's structure and ground state.", "r²SCAN can choose the wrong magnetic order, or give one to a crystal that really has none."], "caution": "The crystal's structure or ground state is in some doubt; see the notes after the results.", "structure": {"cell": {"a": 10.992, "b": 13.168, "c": 6.066}, "sites": [["Ba", "4c", 0, 0.1127, 0.25], ["Ba", "8g", 0.2135, 0.3877, 0.25], ["Nb", "4c", 0, 0.6804, 0.25], ["F", "8e", 0.1387, 0, 0], ["F", "8f", 0, 0.3953, 0.0387], ["F", "8g", 0.1618, 0.5979, 0.25], ["F", "16h", 0.1172, 0.234, 0.5397]], "relaxed_in": "r²SCAN", "starting_structure": "a guess, made by putting other elements into another crystal's structure, and relaxing or resizing it with learned potentials"}, "values": {"static_permittivity": 9.57, "electronic_permittivity": 2.43, "ionic_permittivity": 7.14, "refractive_index": 1.56, "principal_refractive_indices": [1.547, 1.562, 1.571], "birefringence": 0.024, "reflectance_below_the_gap": 0.048, "electronic_polarisability_Å3_per_formula_unit": 16.9, "static_permittivity_tensor": [[7.96, 0, 0], [0, 8.71, 0], [0, 0, 12.1]], "electronic_permittivity_tensor": [[2.44, 0, 0], [0, 2.39, 0], [0, 0, 2.47]], "born_charges_e": [{"site": "Ba1", "mean": 2.71, "tensor": [[2.53, 0, 0], [0, 2.75, 0], [0, 0, 2.85]]}, {"site": "Ba2", "mean": 2.71, "tensor": [[2.89, -0.05, 0], [0.09, 2.57, 0], [0, 0, 2.67]]}, {"site": "Nb", "mean": 4.22, "tensor": [[4.26, 0, 0], [0, 3.64, 0], [0, 0, 4.76]]}, {"site": "F1", "mean": -1.36, "tensor": [[-1.41, 0, 0], [0, -1.34, -0.07], [0, -0.04, -1.32]]}, {"site": "F2", "mean": -1.19, "tensor": [[-1.08, 0, 0], [0, -0.82, -0.45], [0, -0.48, -1.67]]}, {"site": "F3", "mean": -1.19, "tensor": [[-1.39, 0.54, 0], [0.59, -1.22, 0], [0, 0, -0.94]]}, {"site": "F4", "mean": -1.22, "tensor": [[-1.2, 0.29, 0.18], [0.33, -1.19, -0.34], [0.19, -0.27, -1.27]]}], "infrared_active_frequencies_cm-1": [54, 71, 86, 90, 108, 114, 115, 131, 137, 154, 158, 183, 225, 232, 232, 253, 267, 279, 284, 289, 305, 314, 317, 344, 354, 365, 377, 379, 416, 422, 459, 546], "permittivity_that_each_adds": [0.92, 0.02, 0.0, 0.45, 1.16, 0.12, 0.79, 0.53, 0.07, 0.3, 0.03, 0.54, 0.44, 0.48, 0.11, 0.0, 0.02, 0.12, 0.03, 0.07, 0.08, 0.1, 0.22, 0.0, 0.03, 0.02, 0.01, 0.02, 0.08, 0.14, 0.21, 0.01], "other_optical_frequencies_cm-1": [53, 54, 73, 75, 80, 81, 87, 95, 99, 106, 123, 135, 136, 136, 143, 145, 155, 163, 169, 170, 189, 214, 223, 224, 226, 236, 243, 262, 265, 270, 276, 278, 291, 291, 294, 318, 322, 327, 336, 353, 361, 371, 373, 374, 386, 425, 432, 469, 546], "highest_polar_longitudinal_frequency_cm-1": 553}, "ground_state": {"method": "r²SCAN", "program": "dft", "energy_above_hull_meV_per_atom": 0, "magnetic_order": "ferromagnetic", "kind_of_order_is_decided_in_this_method": false}, "notes_on_the_results": {"notes": ["Of the 7.14 that the ions add to the mean permittivity, 1.16 comes from the vibration at 108 cm⁻¹ (kinetic energy 41% Ba, 36% F and 23% Nb), 0.92 from that at 54 cm⁻¹ (93% F) and 0.79 from that at 115 cm⁻¹ (44% F, 39% Ba and 17% Nb). The polar vibrations' mean frequency, weighted by what each adds and taken over inverse squares, is 105 cm⁻¹.", "The lowest optical vibration's kinetic energy is 79% Ba and 21% F, and the highest one's 97% F.", "The structure's symmetry forbids piezoelectricity.", "For comparison, the crystal was relaxed again and calculated wholly in PBEsol, with a U of 3.5 eV on Nb. Its volume there is 1.7% smaller. Its gap on the k-mesh is then 3.28 eV. That gives a mean electronic permittivity of 2.66 and a static one of 11.2, with the lowest vibration at 42 cm⁻¹. That relaxation, and any run in PBEsol with phonons or Berry phases, count in this record's times, but not in its values.", "The remaining notes are on the crystal's structure and ground state.", "The magnetic order is undecided, since the lowest states are too close to rank with confidence.", "The gap depends on the order: in r²SCAN and on the same k-points, another state, with opposed spins and no net moment, has a gap that is 0.06 eV wider.", "Without a U, the gap in r²SCAN of a compound with moments on an open d shell can be several times too narrow."]}, "run_times": {"this_property": ["r²SCAN finite-difference Γ-point phonons with their ground state (28 atoms, 48 k-points, spin-polarised): 5.3 min on 16 vCPUs (AMD EPYC).", "r²SCAN single point with Berry-phase polarisation, 28 runs (28 atoms, 80 k-points, spin-polarised): 14 to 50 s each on 16 vCPUs (AMD EPYC), summing to 16 min.", "HSE06 single point (28 atoms, 12 k-points, spin-polarised): 38 s on 16 vCPUs (AMD EPYC).", "HSE06 DFPT permittivity and Born charges with their ground state (28 atoms, 12 k-points, further k-points of its own for the field's response, spin-polarised): 4.7 min on 32 vCPUs (AMD EPYC).", "PBEsol+U single point, 2 runs (28 atoms, 24 k-points, spin-polarised): 16 to 18 s each on 4 vCPUs (AMD EPYC).", "PBEsol+U single point (28 atoms, 90 k-points, spin-polarised): 18 s on 16 vCPUs (AMD EPYC).", "PBEsol+U search for the lowest filling of the orbitals (28 atoms, 8 k-points, spin-polarised, light settings): 97 s on 4 vCPUs (AMD EPYC).", "PBEsol+U relaxation (28 atoms, 24 k-points, spin-polarised, 6 steps): 16 s on 16 vCPUs (AMD EPYC).", "PBEsol+U single point with band energies, 3 runs (28 atoms, 90 k-points, spin-polarised): from 16 s (bands at 7 k-points) to 36 s (bands at 37 k-points) on 16 vCPUs (AMD EPYC), summing to 81 s.", "PBEsol+U DFPT Γ-point phonons, permittivity and Born charges with their ground state (28 atoms, 24 k-points, further k-points of its own for the field's response, spin-polarised): 2.3 min on 16 vCPUs (AMD EPYC).", "Together these used 9.7 vCPU-hours."]}}